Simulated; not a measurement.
{"formula": "GeSbCl", "space_group": "P2/m", "property": "Bader charges", "method": {"name": "r²SCAN+rVV10, with Bader's analysis of the density", "program": "our DFT code", "known_error": "In our tests on over 100 crystals, our DFT code's and VASP's mean charges of an element differed by 0.01 e in the median, and by about 0.3 e at most, in perchlorates, where our DFT code's match a calculation with all the electrons."}, "notes": ["A Bader charge is not an oxidation state: in a salt it's usually smaller, and in an alloy it also counts how the atoms share the space.", "Our own script averages the atoms' charges, and gives any maximum of the density on a bond between two like atoms of a non-metal or metalloid to those atoms.", "The values leave out spin–orbit coupling."], "caution": "The crystal's structure or ground state is in some doubt; see the notes after the results.", "values": {"mean_charges_e": {"Ge": 0.38, "Sb": 0.21, "Cl": -0.59}, "mean_basin_volumes_Å3": {"Ge": 21.1, "Sb": 35.0, "Cl": 33.1}}, "structure": {"cell": {"a": 6.819, "b": 4.116, "c": 6.415, "beta": 91.61}, "sites": [["Ge", "2m", 0.1786, 0, 0.0132], ["Sb", "2n", 0.3564, 0.5, 0.8339], ["Cl", "2m", 0.227, 0, 0.3555]], "relaxed_in": "r²SCAN+rVV10", "starting_structure": "a calculated one from the Alexandria database"}, "ground_state": {"method": "r²SCAN+rVV10", "program": "our DFT code", "energy_above_hull_meV_per_atom": 64, "magnetic_order": "none"}, "notes_on_the_results": {"notes": ["The remaining notes are on the crystal's structure and ground state.", "At its size, the gap in r²SCAN+rVV10 is typically 20 to 40% too narrow, by our tests, and can be under half the real one."]}, "run_times": {"this_property": ["Our DFT code, r²SCAN+rVV10 single point with Bader charges (6 atoms, 216 k-points): 13 s on 4 vCPUs (AMD EPYC)."]}}